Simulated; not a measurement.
{"formula": "ZnAs2O4", "space_group": "P2_1/c", "property": "point defect", "of": {"defect": "Al on Zn's site"}, "method": {"name": "HSE06 supercell at one k-point, with the atoms held where r²SCAN+rVV10 left them after a search in PBEsol, and corrected for its size", "program": "VASP 6.6.1, with our DFT code for the band gap and the permittivities, and pydefect 0.10.1 for the correction", "known_error": "Twenty donors' levels were 0.13 eV from measured ones on average, but the eight deeper than 0.1 eV were 0.3 off and the worst 1.2."}, "notes": ["Charges from +1 to −1 were calculated, in a supercell of 112 atoms whose images lie 10.0 Å apart. There, at one mean-value k-point, away from Γ, VASP relaxed nine defect structures with PBEsol, and then, with r²SCAN+rVV10, the best at each charge that the defect held. A relaxation stops, often at its first step in the second functional, once it is predicted to gain under 4 meV more in the first or 8 meV in the second, and that gain is counted. One that runs out of steps may have up to 50 meV left. The size correction (after Kumagai and Oba) uses a static permittivity of 6.7 to 9.8 by axis.", "Only the nearest neighbours are listed, so longer bonds may be left out.", "The remaining notes are on the crystal's structure and ground state.", "The gap in r²SCAN+rVV10 is typically 20 to 30% too narrow, by our tests."], "caution": "Some of these results are doubtful; see the notes after them.", "values": {"host_band_gap_eV": 4.84, "stable_charges": [1, -1], "transition_levels": [{"charges": "+1/-1", "above_valence_band_eV": 4.02, "below_conduction_band_eV": 0.83}]}, "structure": {"cell": {"a": 4.531, "b": 4.989, "c": 17.469, "beta": 91.07}, "sites": [["Zn", "4e", 0.2452, 0.0122, 0.2487], ["As", "4e", 0.0094, 0.7267, 0.0906], ["As", "4e", 0.4926, 0.7175, 0.9068], ["O", "4e", 0.0093, 0.2346, 0.8091], ["O", "4e", 0.1097, 0.6204, 0.9117], ["O", "4e", 0.3915, 0.6295, 0.0836], ["O", "4e", 0.496, 0.2372, 0.6936]], "relaxed_in": "r²SCAN+rVV10", "starting_structure": "a measured one from the Crystallography Open Database"}, "ground_state": {"method": "r²SCAN+rVV10", "program": "our DFT code", "energy_above_hull_meV_per_atom": 0, "magnetic_order": "none"}, "notes_on_the_results": {"notes": ["VASP then ran HSE06 on four of the defect's structures and on the perfect cell, with the atoms held. Those are the states that were stable in r²SCAN or might become so, and the hybrid hasn't tested any other charge. The valence-band top is the perfect cell's highest level, moved by r²SCAN's step from its k-point to the true top, and the gap of 4.8 eV is HSE06's by our DFT code.", "As the Fermi level rises through the gap, the defect's charge goes from +1 to −1. (+1/−1) lies 4.02 eV above the valence-band top and 0.83 eV below the conduction-band bottom. It takes more than one electron at once (negative U), and there the charge 0 lies 0.12 eV higher.", "Counting from the valence-band top, the study from r²SCAN+rVV10's energies, in the same gap, has (+1/0) at 3.54 eV; (0/−1) unsettled at 4.15 eV. That study's energy at a charge of 0 isn't plain r²SCAN's, whose self-interaction tends to spread a carrier. The trapped electron's energy is taken from its orbital, as calculated in the same structure without that carrier.", "At a charge of +1, it has 4 O at 1.79 Å, where Zn had 4 O at 1.96 Å. At a charge of −1, it has 4 O at 1.73 to 1.79 Å, where Zn had 4 O at 1.96 Å, and one O atom has moved 0.9 Å off its site.", "With self-interaction taken out, the study in r²SCAN traps an electron 1.31 eV from the conduction-band bottom, at a charge of 0. Methods can differ by half an eV or more on such a carrier, even on one structure.", "HSE06 often makes so wide a gap too narrow, by a few tenths of an eV or, in the widest, by over 2 eV, so levels may lie further from one edge or both than is given, and one just inside the true gap may be missed.", "The remaining notes are on the crystal's structure and ground state.", "An estimate puts this formula's other structure higher. It rests on a stored DFT result in our DFT code's r²SCAN+D4, shifted by a fit to the scale of our DFT code's r²SCAN+rVV10. Only the shift depends on a structure that a learned potential relaxed."]}, "run_times": {"this_property": ["Our DFT code, r²SCAN single point, 2 runs (28 atoms): 12 s (24 k-points) and 58 s (96 k-points) on 4 vCPUs (Intel Xeon).", "Our DFT code, r²SCAN single point with band energies, 4 runs (28 atoms): from 17 s (50 k-points, bands at 4 k-points) to 98 s (24 k-points, bands at 32 k-points) on 4 vCPUs, summing to 4.3 min.", "Our DFT code, HSE06 single point with band energies (28 atoms, 18 k-points, bands at 2 k-points): 3.2 min on 16 vCPUs (Intel Xeon Platinum 8124M).", "Our DFT code, r²SCAN DFPT Γ-point phonons, permittivity and Born charges with their ground state (28 atoms, 24 k-points, further k-points of its own for the field's response): 3.6 min on 4 vCPUs (AMD EPYC).", "pydefect, finite-size charge corrections, 18 runs: 2 to 5 s each on 4 vCPUs (AMD EPYC), summing to 64 s.", "Its runs, timed or not, include those on the perfect crystal, and the semilocal search for the defect's structures."]}}